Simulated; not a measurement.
{"formula": "CoNi2InC", "space_group": "P4/mmm", "property": "magnetic moments under pressure", "method": {"name": "r²SCAN, from cells of slightly less and more volume with the shape and atoms relaxed, at 0 K", "program": "dft", "known_error": "In our tests of r²SCAN on three strongly magnetic metals, the net moment's fall with pressure was within 12% of the measured one in two of them, but three times too small in YFe₂, and in 29 crystals whose d ln m/d ln V was 1 or more, another meta-GGA found no magnetic order in half, and typically differed by a factor of two in the rest."}, "notes": ["The remaining notes are on the crystal's structure and ground state.", "r²SCAN puts the magnetic metals Cr, Fe and Co too low in energy beside many of their compounds, so one that has been made can seem unstable, most of all where that element is among its competing phases.", "r²SCAN can give a metal moments that are too large, or that the real one lacks, and can choose the wrong order."], "structure": {"cell": {"a": 3.857, "c": 3.796}, "sites": [["Co", "1a", 0, 0, 0], ["Ni", "2e", 0, 0.5, 0.5], ["In", "1c", 0.5, 0.5, 0], ["C", "1b", 0, 0, 0.5]], "relaxed_in": "r²SCAN", "starting_structure": "a calculated one from the Alexandria database"}, "values": {"log_moment_slope_with_log_volume": 1.91, "hydrostatic_bulk_modulus_GPa": 201}, "ground_state": {"method": "r²SCAN", "program": "dft", "energy_above_hull_meV_per_atom": 98, "magnetic_order": "ferromagnetic"}, "notes_on_the_results": {"notes": ["With 2% less and more volume (steps of 0.02 in ln V), and the shape and atoms relaxed, in the same magnetic order, the pressure changes by +4.20 and −3.83 GPa, which is a bulk modulus of 201 GPa. Each 1% of volume changes a by 0.34% and c by 0.32%.", "The integral of the spin density's size, which is 0.35 μB per atom, changes by −3.97% when squeezed and by +3.66% when stretched, so d ln m/d ln V is 1.91. The net moment changes by −0.057 and +0.051 μB per formula unit."]}, "run_times": {"this_property": ["r²SCAN relaxation in a fixed cell, 5 runs (5 atoms, 1,458 k-points, spin-polarised, 1 step): 7 to 12 s each on 16 vCPUs (Intel Xeon), summing to 44 s."]}}